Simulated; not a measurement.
{"formula": "Tm2S3", "space_group": "Ia-3", "property": "the gap's shift by zero-point motion and by warming, and its slope", "method": {"name": "the gap with temperature, starting from the crystal as relaxed in r²SCAN", "program": "ABINIT 10.8.3; the learned potential PET-OMat; our DFT code", "settings": {"functional": "PBEsol"}, "run_in": "PBEsol", "by_quantity": ["band gap: r²SCAN's gap plus its shift to 300 K, by PBEsol's harmonic phonons, and in part a learned potential's expansion of a structure that it relaxed and DFT didn't", "slope of the gap with temperature, zero-point shift of the gap: PBEsol's harmonic phonons, and in part a learned potential's expansion of a structure that it relaxed and DFT didn't"], "in_general": "Second-order perturbation theory (Allen, Heine and Cardona, non-adiabatic) shifts the ground state's band edges by PBEsol's or r²SCAN's harmonic phonons, corrected for long polar waves. Thermal expansion comes from a learned potential, which relaxes the crystal itself, and its effect from the ground state's method. Anharmonicity, spin–orbit coupling and excitons are omitted. PBE's zero-point shifts mostly lie within 25% of measured ones (Miglio and others, 2020), and slopes are usually too gentle. A run that names no functional takes r²SCAN where the tool allows that for the crystal, and otherwise PBEsol. In our tests on 15 crystals, r²SCAN's zero-point shifts were 40% over measured ones at the median. PBEsol's shifts are ABINIT's or Quantum ESPRESSO 7.5's, with our own pseudopotentials. r²SCAN's are VASP's, from displaced supercells. Our scripts join the sums and work out α, the expansion, supercells' force constants and, outside ABINIT, the longest waves.", "caveats": ["Our PAW files hold the 4f electrons of Tm in the core, as those of a trivalent ion, so its 4f moments and levels are left out unless a method treats that shell by name."]}, "caution": "Some of these results are doubtful; see the notes after them.", "structure": {"cell": {"a": 12.488}, "sites": [["Tm", "8a", 0, 0, 0], ["Tm", "24d", 0.2981, 0, 0.25], ["S", "48e", 0.0892, 0.1434, 0.6335]], "relaxed_in": "r²SCAN", "starting_structure": "a measured one from the Crystallography Open Database"}, "values": {"zero-point_shift_of_the_gap_in_meV": -113, "shift_of_the_gap_at_300_K_from_the_static_crystal's_in_meV": -182, "change_of_the_gap_with_temperature_near_300_K_in_meV/K": -0.376, "change_of_the_gap_with_temperature_near_300_K_at_a_fixed_lattice_in_meV/K": -0.446, "zero-point_shift_of_the_gap_at_a_fixed_lattice_in_meV": -124, "shift_of_the_gap_at_300_K_at_a_fixed_lattice_in_meV": -208, "band_gap_at_300_K_in_eV": 2.45, "Fröhlich_coupling_α_of_the_more_strongly_coupled_carrier": 1.9, "electronic_permittivity_in_PBEsol": 6.1, "static_permittivity_in_PBEsol": 14.1, "mean_energy_of_the_polar_phonons_in_PBEsol_in_meV": 36}, "notes_on_the_results": {"notes": ["The gap with temperature, by the non-adiabatic theory of Allen, Heine and Cardona in ABINIT, with PBEsol's electrons and harmonic phonons in the ground state's own cell. Between the ground state's band edges PBEsol has a gap of 2.17 eV.", "At a fixed lattice, zero-point motion moves the valence edge (at Γ) by +76 meV and the conduction edge (at Γ) by −48, and so the gap by −124. At 300 K these are +131, −77 and −208 meV.", "For comparison, the long-range field of polar phonons alone would bind a hole by 68 meV (α = 1.9, with ⟨√m⟩² = 1.1 electron masses), and an electron by 48 meV (α = 1.3, with ⟨√m⟩² = 0.56 electron masses). That is Fröhlich's αħω, with ε∞ = 6.1, ε₀ = 14.1 and a mean polar phonon of 36 meV.", "The phonons' mean energy is 22 meV. The atoms' root mean square displacements along one axis at 0 and 300 K are, in pm: S 5.2 and 9.4; Tm 3.5 and 9.0.", "The thermal expansion is by the quasi-harmonic approximation to first order, in the learned potential PET-OMat, on a structure that the potential relaxed and DFT didn't. Put on the ground state's own cell, it changes the volume by +0.43% at 0 K and +0.96% at 300 K. In r²SCAN that moves the gap by +11 and +25 meV, with a slope of +0.069 meV/K near 300 K. Such potentials' expansions are typically 10 to 20% off measurement. No other learned potential that this tool uses knows all its elements, to check that by.", "In all, the gap lies −113 meV from the static crystal's at 0 K, and −182 meV at 300 K. Near 300 K it changes by −0.376 meV/K: −0.446 by vibrations and +0.069 by expansion. With r²SCAN's static gap of 2.64 eV, that leaves 2.45 eV at 300 K.", "The phonons were calculated on one mesh, 2×2×2, and interpolated to 8×8×8, with ABINIT's correction for longer polar waves. Halving the finer mesh moves the shifts at 0 and 300 K by 17 and 4 meV, and the slope by 0.07 meV/K. The sum's broadening, of 20 meV, makes the polar phonons' part of the slope a tenth or two too steep. The pseudopotential of Tm, with 4f in the core, is of a set whose lattices were up to 1% smaller than our DFT code's, so the phonons may be a few per cent too soft."], "on_the_method": {"caveats": ["The pseudopotential of Tm, with 4f in the core, is of a set whose lattices were up to 1% smaller than our DFT code's, so the phonons may be a few per cent too soft.", "Its expansion is a learned potential's. Such potentials' expansions are typically 10 to 20% off measurement."]}}, "run_times": {"this_calculation": ["The learned potential PET-OMat, relaxation, and quasi-harmonic phonons in supercells (40-atom unit cell): 32 s on 16 vCPUs (AMD EPYC).", "Our DFT code, r²SCAN single point, 4 runs (40 atoms, 4×4×4 k-mesh): 7 to 22 s each on 16 vCPUs, summing to 53 s.", "Our DFT code, r²SCAN single point with band energies, 4 runs (40 atoms, 3×3×3 k-mesh, bands at 18 k-points): 16 to 28 s each on 16 vCPUs, summing to 78 s."]}}